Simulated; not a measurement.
{"series": "The ions of Ti(OH)ₙ, in the gas", "what_changes": "the number of OH ligands, n", "about": "These values are gathered from the members' own records, and the series may have further members that aren't given here. A pair of members is compared in the methods that have both. The methods disagree on it if two put it in opposite orders, each by more than any stated margin, and it's otherwise too close to tell if one is within that margin. Signs are counted likewise. A percentage is null where the mean size is within the margin. Agreement between methods doesn't show that they're right.", "quantities": [{"quantity": "the vertical ionisation energy, in eV", "methods_and_checks": ["Single points in PySCF, in a triple-zeta basis with diffuse functions (quadruple zeta for CCSD(T)), on ωB97X-D3(BJ) structures, with a shared spin–orbit shift and, unless the value is vertical, zero-point energy. A member may never have been made. The check that follows covers only the members that are marked as within it. On 24 measured vertical ionisation energies of transition metals' compounds (d⁰ and d¹⁰ halides and oxides, metallocenes and two carbonyls), ωB97M-V is off by a mean of 0.22 eV (2.3%), which passes the limit of 5% that was set beforehand, as do its trends."], "members": [{"member": "Ti(OH)", "note": "The doublet of Ti(OH) lies too close to its quartet to be sure of its spin.", "ωB97M-V": 6.43, "PBE0-D3(BJ)": 6.6, "r²SCAN-D4": 6.63, "B2GP-PLYP-D3(BJ)": 6.49, "CCSD(T)": 6.55}, {"member": "Ti(OH)3", "ωB97M-V": 7.77, "PBE0-D3(BJ)": 7.67, "r²SCAN-D4": 7.37, "B2GP-PLYP-D3(BJ)": 7.52, "CCSD(T)": 7.61}, {"member": "Ti(OH)4", "ωB97M-V": 11.43, "PBE0-D3(BJ)": 11.03, "r²SCAN-D4": 10.61, "B2GP-PLYP-D3(BJ)": 11.45, "CCSD(T)": 11.48}], "agreement": {"margin": 0.05, "all methods": {"on_each_member's_sign": {"agree": 3, "disagree": 0}, "on_each_pair's_order": {"agree": 3, "disagree": 0}}, "PBE0-D3(BJ) against ωB97M-V": {"on_each_member's_sign": {"agree": 3, "disagree": 0}, "on_each_pair's_order": {"agree": 3, "disagree": 0}, "mean_difference": -0.11, "mean_absolute_difference_as_percent_of_the_mean_size": 2.6, "mean_absolute_difference_in_changes_between_members_as_percent_of_their_mean_size": 11.4}, "r²SCAN-D4 against ωB97M-V": {"on_each_member's_sign": {"agree": 3, "disagree": 0}, "on_each_pair's_order": {"agree": 3, "disagree": 0}, "mean_difference": -0.34, "mean_absolute_difference_as_percent_of_the_mean_size": 5.5, "mean_absolute_difference_in_changes_between_members_as_percent_of_their_mean_size": 20.4}, "B2GP-PLYP-D3(BJ) against ωB97M-V": {"on_each_member's_sign": {"agree": 3, "disagree": 0}, "on_each_pair's_order": {"agree": 3, "disagree": 0}, "mean_difference": -0.0567, "mean_absolute_difference_as_percent_of_the_mean_size": 1.3, "mean_absolute_difference_in_changes_between_members_as_percent_of_their_mean_size": 6.2}, "CCSD(T) against ωB97M-V": {"on_each_member's_sign": {"agree": 3, "disagree": 0}, "on_each_pair's_order": {"agree": 3, "disagree": 0}, "mean_difference": 0.00333, "mean_absolute_difference_as_percent_of_the_mean_size": 1.3, "mean_absolute_difference_in_changes_between_members_as_percent_of_their_mean_size": 5.6}}}, {"quantity": "the adiabatic ionisation energy, in eV", "methods_and_checks": ["Single points in PySCF, in a triple-zeta basis with diffuse functions (quadruple zeta for CCSD(T)), on ωB97X-D3(BJ) structures, with a shared spin–orbit shift and, unless the value is vertical, zero-point energy. A member may never have been made. Each ion has the lowest form that any start reached. Other isomers weren't searched for, and may lie lower. The check that follows covers only the members that are marked as within it. On 23 measured adiabatic ionisation energies of transition metals' compounds (small oxides, carbonyls, Cp compounds and three monofluorides), ωB97M-V is off by a mean of 0.22 eV (2.9%), which passes the limit of 5% that was set beforehand, as do its trends."], "members": [{"member": "Ti(OH)", "note": "The doublet of Ti(OH) lies too close to its quartet to be sure of its spin. In PBE0-D3(BJ) and r²SCAN-D4, Ti(OH)⁺ slid away from the electronic state that it started in.", "ωB97M-V": 6.35, "PBE0-D3(BJ)": 6.44, "r²SCAN-D4": 6.43, "B2GP-PLYP-D3(BJ)": 6.43, "CCSD(T)": 6.48}, {"member": "Ti(OH)3", "ωB97M-V": 7.46, "PBE0-D3(BJ)": 7.34, "r²SCAN-D4": 7.13, "B2GP-PLYP-D3(BJ)": 7.28, "CCSD(T)": 7.37}, {"member": "Ti(OH)4", "ωB97M-V": 10.37, "PBE0-D3(BJ)": 10.25, "r²SCAN-D4": 10.19, "B2GP-PLYP-D3(BJ)": 10.34, "CCSD(T)": 10.42}], "agreement": {"margin": 0.05, "all methods": {"on_each_member's_sign": {"agree": 3, "disagree": 0}, "on_each_pair's_order": {"agree": 3, "disagree": 0}}, "PBE0-D3(BJ) against ωB97M-V": {"on_each_member's_sign": {"agree": 3, "disagree": 0}, "on_each_pair's_order": {"agree": 3, "disagree": 0}, "mean_difference": -0.05, "mean_absolute_difference_as_percent_of_the_mean_size": 1.4, "mean_absolute_difference_in_changes_between_members_as_percent_of_their_mean_size": 5.2}, "r²SCAN-D4 against ωB97M-V": {"on_each_member's_sign": {"agree": 3, "disagree": 0}, "on_each_pair's_order": {"agree": 3, "disagree": 0}, "mean_difference": -0.143, "mean_absolute_difference_as_percent_of_the_mean_size": 2.4, "mean_absolute_difference_in_changes_between_members_as_percent_of_their_mean_size": 10.2}, "B2GP-PLYP-D3(BJ) against ωB97M-V": {"on_each_member's_sign": {"agree": 3, "disagree": 0}, "on_each_pair's_order": {"agree": 3, "disagree": 0}, "mean_difference": -0.0433, "mean_absolute_difference_as_percent_of_the_mean_size": 1.2, "mean_absolute_difference_in_changes_between_members_as_percent_of_their_mean_size": 6.5}, "CCSD(T) against ωB97M-V": {"on_each_member's_sign": {"agree": 3, "disagree": 0}, "on_each_pair's_order": {"agree": 3, "disagree": 0}, "mean_difference": 0.03, "mean_absolute_difference_as_percent_of_the_mean_size": 1.1, "mean_absolute_difference_in_changes_between_members_as_percent_of_their_mean_size": 5.5}}}, {"quantity": "the adiabatic electron affinity, in eV", "methods_and_checks": ["Single points in PySCF, in a triple-zeta basis with diffuse functions (quadruple zeta for CCSD(T)), on ωB97X-D3(BJ) structures, with a shared spin–orbit shift and, unless the value is vertical, zero-point energy. A member may never have been made. Each ion has the lowest form that any start reached. Other isomers weren't searched for, and may lie lower. The check that follows covers only the members that are marked as within it. On 36 measured adiabatic electron affinities of transition metals' compounds (mostly oxides and carbonyls, with only two halides), ωB97M-V is off by a mean of 0.20 eV (9.8%), which passes the limit of 12% that was set beforehand, as do its trends."], "members": [{"member": "Ti(OH)", "note": "The doublet of Ti(OH) lies too close to its quartet to be sure of its spin.", "ωB97M-V": 0.8, "PBE0-D3(BJ)": 0.64, "r²SCAN-D4": 0.58, "B2GP-PLYP-D3(BJ)": 0.74, "CCSD(T)": 0.92}, {"member": "Ti(OH)3", "ωB97M-V": 0.18, "PBE0-D3(BJ)": 0.06, "r²SCAN-D4": 0.12, "B2GP-PLYP-D3(BJ)": 0.18, "CCSD(T)": 0.3}, {"member": "Ti(OH)4", "ωB97M-V": 0.51, "PBE0-D3(BJ)": 0.31, "r²SCAN-D4": 0.03, "B2GP-PLYP-D3(BJ)": 0.32, "CCSD(T)": 0.36}], "agreement": {"margin": 0.05, "all methods": {"on_each_member's_sign": {"agree": 2, "disagree": 0, "too_close_to_tell": 1}, "on_each_pair's_order": {"agree": 2, "disagree": 1}}, "PBE0-D3(BJ) against ωB97M-V": {"on_each_member's_sign": {"agree": 3, "disagree": 0}, "on_each_pair's_order": {"agree": 3, "disagree": 0}, "mean_difference": -0.16, "mean_absolute_difference_as_percent_of_the_mean_size": 32.2, "mean_absolute_difference_in_changes_between_members_as_percent_of_their_mean_size": 12.9}, "r²SCAN-D4 against ωB97M-V": {"on_each_member's_sign": {"agree": 2, "disagree": 0, "too_close_to_tell": 1}, "on_each_pair's_order": {"agree": 2, "disagree": 1}, "mean_difference": -0.253, "mean_absolute_difference_as_percent_of_the_mean_size": 51.0, "mean_absolute_difference_in_changes_between_members_as_percent_of_their_mean_size": 67.7}, "B2GP-PLYP-D3(BJ) against ωB97M-V": {"on_each_member's_sign": {"agree": 3, "disagree": 0}, "on_each_pair's_order": {"agree": 3, "disagree": 0}, "mean_difference": -0.0833, "mean_absolute_difference_as_percent_of_the_mean_size": 16.8, "mean_absolute_difference_in_changes_between_members_as_percent_of_their_mean_size": 30.6}, "CCSD(T) against ωB97M-V": {"on_each_member's_sign": {"agree": 3, "disagree": 0}, "on_each_pair's_order": {"agree": 3, "disagree": 0}, "mean_difference": 0.03, "mean_absolute_difference_as_percent_of_the_mean_size": 26.2, "mean_absolute_difference_in_changes_between_members_as_percent_of_their_mean_size": 43.5}}}, {"quantity": "the peak of the total cross section for ionisation by electrons, in Å²", "methods_and_checks": ["The binary-encounter-Bethe (BEB) model, on PySCF's Hartree–Fock orbitals with its threshold moved to DFT's ionisation energy, or on G₀W₀'s levels from ωB97X-D3(BJ). Both have core potentials beyond Ne. On 1 measured peak cross section of a transition metal's compound, BEB on Hartree–Fock's levels is off by 0.30 Å² (2.0%), but that is too few to judge."], "members": [{"member": "Ti(OH)", "note": "The doublet of Ti(OH) lies too close to its quartet to be sure of its spin.", "BEB on Hartree–Fock's levels": 6.28, "BEB on G₀W₀'s levels": 7.4}, {"member": "Ti(OH)3", "BEB on Hartree–Fock's levels": 8.73, "BEB on G₀W₀'s levels": 10.3}, {"member": "Ti(OH)4", "BEB on Hartree–Fock's levels": 10.4, "BEB on G₀W₀'s levels": 11.9}], "agreement": {"BEB on G₀W₀'s levels against BEB on Hartree–Fock's levels": {"on_each_member's_sign": {"agree": 3, "disagree": 0}, "on_each_pair's_order": {"agree": 3, "disagree": 0}, "mean_difference": 1.4, "mean_absolute_difference_as_percent_of_the_mean_size": 16.5, "mean_absolute_difference_in_changes_between_members_as_percent_of_their_mean_size": 10.9}}}, {"quantity": "the mean static electronic polarisability, in Å³", "methods_and_checks": ["ωB97M-V without its VV10 term, in PySCF, with all electrons in x2c-TZVPPall and diffuse functions. The polarisability is the electronic part alone, from the dipole in small static fields. The check that follows covers only the members that are marked as within it. On 16 measured polarisabilities (of hydrides, halides, three metallocenes and OsO4), ωB97M-V is off by a mean of 0.31 Å³ (3.6%), which passes the limit of 6% that was set beforehand, as do its trends."], "members": [{"member": "Ti(OH)", "note": "The doublet of Ti(OH) lies too close to its quartet to be sure of its spin.", "ωB97M-V": 14.9}, {"member": "Ti(OH)3", "ωB97M-V": 7.26}, {"member": "Ti(OH)4", "ωB97M-V": 8.0}]}]}